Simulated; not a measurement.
{"formula": "Sc4Ga3Sn", "space_group": "Pmm2", "property": "plasma frequency and Fermi velocity", "method": {"name": "r²SCAN", "program": "The DFT code and BoltzTraP2 26.3.1", "known_error": "In our tests on 28 metals, its plasma frequencies missed the measured ones by 13% in the median and were mostly too high, most of all in the magnets Fe and FeSn, at 1.7 and 2.6 times the measured."}, "notes": ["BoltzTraP2 interpolated the bands from 1440 irreducible k-points. The sums over the Fermi surface are at 300 K, without spin–orbit coupling. The plasma frequency is Drude's, unscreened. All electrons are taken to have one mean free path λ, which isn't calculated. Correlations that make electrons heavier are left out."], "structure": {"cell": {"a": 3.927, "b": 4.121, "c": 10.338}, "sites": [["Sc", "1a", 0, 0, 0], ["Sc", "1b", 0, 0.5, 0.4906], ["Sc", "1c", 0.5, 0, 0.7125], ["Sc", "1d", 0.5, 0.5, 0.2279], ["Ga", "1a", 0, 0, 0.2771], ["Ga", "1b", 0, 0.5, 0.7613], ["Ga", "1c", 0.5, 0, 0.4365], ["Sn", "1d", 0.5, 0.5, 0.9406]], "relaxed_in": "r²SCAN", "starting_structure": "a calculated one from the Alexandria database"}, "values": {"plasma_frequency_eV": 3.09, "rms_fermi_velocity_1e5_m_per_s": 3.08, "resistivity_times_mean_free_path_1e-16_ohm_m2": 16.9, "lowest_plasma_frequency_eV": 2.58, "highest_plasma_frequency_eV": 3.89, "resistivity_times_mean_free_path_along_best_axis_1e-16_ohm_m2": 10.4, "resistivity_times_mean_free_path_along_worst_axis_1e-16_ohm_m2": 25.6}, "ground_state": {"method": "r²SCAN", "program": "dft", "energy_above_hull_meV_per_atom": 27, "magnetic_order": "none"}, "notes_on_the_results": {"notes": ["The plasma frequency is 3.89 eV along a, 2.60 along b and 2.58 along c, with a root mean square of 3.09. On their own k-mesh, these sums have 0.81 states per eV and atom at the Fermi level.", "The resistivity times λ is 10.4 × 10⁻¹⁶ Ω m² along a, 23.6 along c and 25.6 along b, with a harmonic mean of 16.9."]}, "run_times": {"this_property": ["r²SCAN single point with band energies (8 atoms, 288 k-points, bands at 90 k-points): 56 s on 4 vCPUs (Intel Xeon).", "r²SCAN single point with band energies, 6 runs (8 atoms, 288 k-points): from 16 s (bands at 231 k-points) to 33 s (bands at 1,440 k-points) on 16 vCPUs, summing to 2.1 min.", "BoltzTraP2, band interpolation and Boltzmann transport, 4 runs (8 atoms, 8 bands): from 3 s (90 irreducible k-points) to 11 s (1,440 irreducible k-points) on 4 vCPUs (AMD EPYC), summing to 21 s.", "Together these used 40 vCPU-minutes."]}}